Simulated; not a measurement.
{"formula": "Zr2Ag3Al2", "space_group": "Cmmm", "property": "orbital make-up of the electronic states", "method": {"name": "r²SCAN, with Löwdin's projections of the states", "program": "our DFT code", "known_error": "In our tests on 61 crystals, our DFT code and VASP agreed within 0.05 eV on a centre and 1 point on a share nine times in ten, but another choice of orbitals often changes a share by 10 to 60% of itself, and typically moves a centre by 0.1 eV, or by 0.3 for an early metal's d and 0.7 for a metal's p."}, "notes": ["Our DFT code projects the states on free atoms' orbitals, made orthogonal by Löwdin's method, and our own script averages over energy, so counts and shares are approximate.", "A shell's centre is the mean energy of the middle 80% of its filled states, over all its element's atoms, and its marks are the means around their 10% and 90% points. Its count includes its share of the bonds, so a formally empty shell has one too.", "Energies are from the Fermi level, and states are counted down to −12 eV, or −17 for Zr 4d and Al 3p. A shell may have gaps between its marks, so its centre is a mean and needn't be a level. Weight in a distant band can pull a mark far out, and the centre too.", "Densities of states are of both spins, and are converged to about 5%, except beside narrow peaks and in dips. Those at the Fermi level are averaged over about 0.1 eV, so beside a steep edge they take in its tail.", "The rest of the states lies in shells that aren't named, such as most elements' outer s, or in no orbital, as between the atoms. Most metals' empty p shells aren't projected on, so their neighbours' counts and shares take in part of that weight."], "structure": {"cell": {"a": 4.32, "b": 19.256, "c": 3.101}, "sites": [["Zr", "4i", 0, 0.1573, 0], ["Ag", "2a", 0, 0, 0], ["Ag", "4j", 0, 0.4278, 0.5], ["Al", "4j", 0, 0.2866, 0.5]], "relaxed_in": "r²SCAN", "starting_structure": "a calculated one from the Alexandria database"}, "values": {"filled_shells": {"Zr 4d": {"electrons_per_atom": 3.2, "centre_eV": -2.09, "lower_mark_eV": -5.5, "upper_mark_eV": -0.3}, "Ag 4d": {"electrons_per_atom": 9.8, "centre_eV": -4.85, "lower_mark_eV": -5.8, "upper_mark_eV": -3.7}, "Al 3p": {"electrons_per_atom": 2.3, "centre_eV": -3.3, "lower_mark_eV": -6.7, "upper_mark_eV": -1.0}}, "states_at_the_fermi_level_per_eV_per_atom": 0.43, "mean_states_per_eV_per_atom_in_ranges_from_the_fermi_level": {"−1.5 to 0 eV": 0.5, "−0.3 to 0 eV": 0.46, "0 to 0.3 eV": 0.38, "0 to 1.5 eV": 0.62}, "shares_at_the_fermi_level_percent": {"Zr 4d": 59, "Al 3p": 10, "Ag 4d": 6, "the rest": 25}, "states_at_the_fermi_level_per_eV_per_atom_of_its_element": {"Zr 4d": 0.89, "Ag 4d": 0.061, "Al 3p": 0.15}}, "ground_state": {"method": "r²SCAN", "program": "our DFT code", "energy_above_hull_meV_per_atom": 103, "magnetic_order": "none"}, "notes_on_the_results": {"notes": ["Within 1.5 eV of the Fermi level the density of states, per eV and atom and averaged over about 0.1 eV, is highest (0.90) at +1.25 eV. Within 1.5 eV of the Fermi level it is lowest (0.31) at −1.05 eV."]}, "run_times": {"this_property": ["Our DFT code, r²SCAN single point with density of states (7 atoms, 891 k-points, 5,376-point k-mesh for the density of states): 26 s on 16 vCPUs (AMD EPYC)."]}}